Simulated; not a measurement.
{"formula": "La2Ag4Zn3Ga", "space_group": "P-4m2", "property": "relaxed structure and formation energy", "method": {"name": "r²SCAN", "program": "dft", "known_error": "On alloys and other crystals with few anions or none in our tests, it missed measured formation enthalpies by 0.05 eV per atom and volumes by 1.5% on average. Its competing phases and elements may have used any of our builds. Put on one zero, their energies agreed within 0.13 meV per atom in nine of ten, but about one magnetic run in fifty ended in another state."}, "notes": ["A learned potential took the relaxation's first steps, and DFT finished it. No distortion of lower symmetry was looked for, except any that an order of spins or orbitals brings, so the crystal may be unstable against one.", "The hull is built from a list of measured and predicted phases of these elements, in the same method. Most of those were relaxed by a learned potential and then loosely by DFT, which in a few left the potential's cell as it was.", "In our tests the cohesive energies of 22 transition metals missed by 0.4 eV per atom on average, and a compound carries its elements' errors in proportion.", "The states at the Fermi level are averaged over about 0.1 eV.", "A label such as Ag1 counts that element's sites, in the structure's order.", "The formation energy is relative to double hcp La, fcc Ag, hcp Zn and α-Ga.", "Our list of phases has no other structure of this formula, so none was compared."], "structure": {"cell": {"a": 4.43, "c": 10.726}, "sites": [["La", "2g", 0, 0.5, 0.2593], ["Ag", "1a", 0, 0, 0], ["Ag", "1b", 0.5, 0.5, 0], ["Ag", "2g", 0, 0.5, 0.6302], ["Zn", "1c", 0.5, 0.5, 0.5], ["Zn", "2g", 0, 0.5, 0.868], ["Ga", "1d", 0, 0, 0.5]], "relaxed_in": "r²SCAN", "before_relaxation": {"source": "a calculated one from the Alexandria database", "space_group": "P-4m2", "cell": {"a": 4.433, "c": 10.989}, "sites": [["La", "2g", 0, 0.5, 0.2623], ["Ag", "1a", 0, 0, 0], ["Ag", "1b", 0.5, 0.5, 0], ["Ag", "2g", 0, 0.5, 0.6319], ["Zn", "1c", 0.5, 0.5, 0.5], ["Zn", "2g", 0, 0.5, 0.8659], ["Ga", "1d", 0, 0, 0.5]]}}, "values": {"formation_energy_eV_per_atom": -0.289, "energy_above_hull_meV_per_atom": 77, "cohesive_energy_eV_per_atom": 2.95, "band_gap_eV": 0.0, "states_at_fermi_level_per_eV_per_atom": 0.68, "unenhanced_sommerfeld_coefficient_mJ_per_K2_per_mol_of_atoms": 1.61, "density_g_per_cm3": 7.69, "volume_Å3_per_atom": 21.05, "magnetic_order": "none", "dimensions_of_bonding": 3, "is_polar": false, "nearest_neighbours_Å": {"Ag–Zn": 2.55, "Ag–Ga": 2.62, "La–Ag": 3.35}, "neighbours": {"La": "8 Ag (4 at 3.35 and 4 at 3.56 Å), 6 Zn (2 at 3.40 and 4 at 3.42 Å) and 2 Ga at 3.40 Å", "Ag1 and Ag2": "4 Zn at 2.63 Å, 4 Ag at 3.13 Å and 4 La at 3.56 Å [distorted cuboctahedron]", "Ag3": "3 Zn (1 at 2.55 and 2 at 2.62 Å), 2 Ga at 2.62 Å and 4 La at 3.35 Å", "Zn1": "4 Ag at 2.62 Å, 4 Ga at 3.13 Å and 4 La at 3.40 Å", "Zn2": "5 Ag (1 at 2.55 and 4 at 2.63 Å) and 4 La at 3.42 Å", "Ga": "4 Ag at 2.62 Å, 4 Zn at 3.13 Å and 4 La at 3.40 Å"}, "lowest_mixture_of_other_formulas": [{"formula": "La14Ag51", "space_group": "P-6", "share_of_atoms": 0.464, "formation_energy_eV_per_atom": -0.253, "structure_is_from": "the Materials Project"}, {"formula": "LaZn3Ga", "space_group": "I4mm", "share_of_atoms": 0.433, "formation_energy_eV_per_atom": -0.495, "structure_is_from": "Alexandria"}, {"formula": "LaAg8Zn4", "space_group": "I4/mmm", "share_of_atoms": 0.058, "formation_energy_eV_per_atom": -0.158, "structure_is_from": "OQMD"}, {"formula": "La2Zn5Ga3", "space_group": "Ibam", "share_of_atoms": 0.045, "formation_energy_eV_per_atom": -0.543, "structure_is_from": "Alexandria"}], "energy_above_that_mixture_meV_per_atom": 77}, "notes_on_the_results": {"notes": ["No lower state came from starting with parallel or opposed spins."]}, "run_times": {"relaxation_and_ground_state": ["The learned potential PET-MAD, first guess at the structure, which DFT may not use (10 atoms): 10 s on 4 vCPUs (AMD EPYC).", "r²SCAN single point, 9 runs: from 18 s (10 atoms, 144 k-points, light settings) to 88 s (20 atoms, 72 k-points, spin-polarised, light settings) on 4 vCPUs (Intel Xeon), summing to 7.2 min.", "r²SCAN single point, 2 runs (20 atoms, 72 k-points, spin-polarised, light settings): 38 to 44 s each on 16 vCPUs (Intel Xeon).", "r²SCAN relaxation (10 atoms, 196 k-points, 7 steps): 20 s on 16 vCPUs (Intel Xeon).", "r²SCAN single point with band energies (10 atoms, 256 k-points, bands at 121 k-points): 16 s on 16 vCPUs (Intel Xeon).", "Together these used 61 vCPU-minutes."]}}